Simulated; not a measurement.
{"formula": "Ag6ZnAl3", "space_group": "P2_1/m", "property": "relaxed structure and formation energy", "method": {"name": "r²SCAN", "program": "dft", "known_error": "On alloys and other crystals with few anions or none in our tests, it missed measured formation enthalpies by 0.05 eV per atom and volumes by 1.5% on average. Its competing phases and elements may have used any of our builds. Put on one zero, their energies agreed within 0.13 meV per atom in nine of ten, but about one magnetic run in fifty ended in another state."}, "notes": ["A learned potential took the relaxation's first steps, and DFT finished it. No distortion of lower symmetry was looked for, except any that an order of spins or orbitals brings, so the crystal may be unstable against one.", "The hull is built from a list of measured and predicted phases of these elements, in the same method. Most of those were relaxed by a learned potential and then loosely by DFT, which in a few left the potential's cell as it was.", "In our tests the cohesive energies of 22 transition metals missed by 0.4 eV per atom on average, and a compound carries its elements' errors in proportion.", "The states at the Fermi level are averaged over about 0.1 eV.", "A label such as Ag1 counts that element's sites, in the structure's order.", "The formation energy is relative to fcc Ag, hcp Zn and fcc Al.", "Our list of phases has no other structure of this formula, so none was compared."], "structure": {"cell": {"a": 7.561, "b": 4.597, "c": 9.9, "beta": 108.71}, "sites": [["Ag", "2e", 0.016, 0.25, 0.1714], ["Ag", "2e", 0.194, 0.25, 0.9627], ["Ag", "2e", 0.1936, 0.25, 0.4695], ["Ag", "2e", 0.5982, 0.25, 0.0681], ["Ag", "2e", 0.598, 0.25, 0.5819], ["Ag", "2e", 0.7898, 0.25, 0.3617], ["Zn", "2e", 0.997, 0.25, 0.6625], ["Al", "2e", 0.3929, 0.25, 0.7701], ["Al", "2e", 0.4017, 0.25, 0.2705], ["Al", "2e", 0.8013, 0.25, 0.8726]], "relaxed_in": "r²SCAN", "before_relaxation": {"source": "a calculated one from the Alexandria database", "space_group": "P2_1/m", "cell": {"a": 7.661, "b": 4.767, "c": 9.784, "beta": 108.85}, "sites": [["Ag", "2e", 0.0157, 0.25, 0.1662], ["Ag", "2e", 0.1959, 0.25, 0.957], ["Ag", "2e", 0.2001, 0.25, 0.4701], ["Ag", "2e", 0.5971, 0.25, 0.0677], ["Ag", "2e", 0.5994, 0.25, 0.5825], ["Ag", "2e", 0.7931, 0.25, 0.3635], ["Zn", "2e", 0.9942, 0.25, 0.6599], ["Al", "2e", 0.3996, 0.25, 0.7706], ["Al", "2e", 0.4022, 0.25, 0.2686], ["Al", "2e", 0.7986, 0.25, 0.8734]]}}, "values": {"formation_energy_eV_per_atom": -0.035, "energy_above_hull_meV_per_atom": 19, "cohesive_energy_eV_per_atom": 2.98, "band_gap_eV": 0.0, "states_at_fermi_level_per_eV_per_atom": 0.28, "unenhanced_sommerfeld_coefficient_mJ_per_K2_per_mol_of_atoms": 0.66, "density_g_per_cm3": 8.09, "volume_Å3_per_atom": 16.3, "magnetic_order": "none", "dimensions_of_bonding": 3, "is_polar": false, "nearest_neighbours_Å": {"Ag–Al": 2.72, "Ag–Zn": 2.77}, "neighbours": {"Ag1": "4 Al (1 at 2.76, 2 at 2.79 and 1 at 2.88 Å), 6 Ag at 2.80 to 2.99 Å and 2 Zn at 2.85 Å [anticuboctahedron]", "Ag2": "5 Al (1 at 2.78, 3 at 2.81 and 1 at 2.95 Å), 6 Ag at 2.80 to 2.90 Å and 1 Zn at 2.87 Å [anticuboctahedron]", "Ag3": "3 Zn (1 at 2.77 and 2 at 2.80 Å), 7 Ag at 2.82 to 2.92 Å and 2 Al at 2.87 and 2.89 Å [anticuboctahedron]", "Ag4": "5 Al at 2.79 to 2.86 Å and 7 Ag at 2.80 to 2.99 Å [anticuboctahedron]", "Ag5": "5 Al at 2.72 to 2.96 Å, 1 Zn at 2.86 Å and 6 Ag at 2.90 to 2.98 Å [anticuboctahedron]", "Ag6": "3 Al at 2.78 Å, 6 Ag at 2.80 to 2.98 Å and 3 Zn (2 at 2.86 and 1 at 2.89 Å) [anticuboctahedron]", "Zn": "10 Ag at 2.77 to 2.89 Å and 2 Al at 2.84 and 2.91 Å [anticuboctahedron]", "Al1 and Al3": "8 Ag at 2.78 to 2.88 Å, 1 Zn at 2.84 to 2.91 Å and 3 Al at 2.87 to 2.92 Å [anticuboctahedron]", "Al2": "8 Ag at 2.72 to 2.96 Å and 4 Al at 2.87 Å [anticuboctahedron]"}, "shortest_distances_of_other_pairs_Å": {"Zn–Zn": 3.97}, "lowest_mixture_of_other_formulas": [{"formula": "Ag3Al", "space_group": "R3", "share_of_atoms": 0.5, "formation_energy_eV_per_atom": -0.064, "structure_is_from": "the Materials Project"}, {"formula": "AgAl", "space_group": "Pmmn", "share_of_atoms": 0.35, "formation_energy_eV_per_atom": -0.043, "structure_is_from": "Alexandria"}, {"formula": "AgZn2", "space_group": "Fd-3m", "share_of_atoms": 0.15, "formation_energy_eV_per_atom": -0.048, "structure_is_by_analogy": true}], "energy_above_that_mixture_meV_per_atom": 19}, "notes_on_the_results": {"notes": ["No lower state came from starting with parallel spins."]}, "run_times": {"relaxation_and_ground_state": ["The learned potential PET-MAD, first guess at the structure, which DFT may not use (20 atoms): 15 s on 4 vCPUs (AMD EPYC).", "r²SCAN single point (20 atoms, 36 k-points, spin-polarised): 82 s on 4 vCPUs (Intel Xeon).", "r²SCAN single point, 4 runs (20 atoms): from 10 s to 23 s (both of those: 96 k-points, spin-polarised, light settings) on 16 vCPUs, summing to 67 s.", "r²SCAN relaxation, 2 runs (20 atoms): 30 s (120 k-points, 5 steps) and 51 s (270 k-points, 4 steps) on 16 vCPUs (Intel Xeon).", "r²SCAN single point with band energies (20 atoms, 144 k-points, bands at 216 k-points): 21 s on 16 vCPUs (AMD EPYC).", "Together these used 52 vCPU-minutes."]}}